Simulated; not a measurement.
{"formula": "K4HgNp3O12", "space_group": "Im-3m", "property": "Bader charges", "method": {"name": "r²SCAN+U (U = 1 eV on Np), with Bader's analysis of the density", "program": "our DFT code", "known_error": "In our tests on over 100 crystals, our DFT code's and VASP's mean charges of an element differed by 0.01 e in the median, and by about 0.3 e at most, in perchlorates, where our DFT code's match a calculation with all the electrons."}, "notes": ["Sites are numbered by element in the order of the structure's list, and are given only where an element's atoms differ by 0.05 e or more.", "A Bader charge is not an oxidation state: in a salt it's usually smaller, and in an alloy it also counts how the atoms share the space.", "Our own script averages the atoms' charges, and gives any maximum of the density on a bond between two like atoms of a non-metal or metalloid to those atoms.", "The values leave out spin–orbit coupling.", "The remaining notes are on the crystal's structure and ground state.", "The ground state's moments on neptunium are the spins alone, without the orbital moments that spin–orbit coupling brings. The real moments on neptunium, and their order, may be quite different, or they may vanish.", "With spin–orbit coupling a gap in r²SCAN+U is usually too narrow, so it needn't be nearer the real one than the gap without.", "r²SCAN+U can choose the wrong magnetic order, or give one to a crystal that really has none."], "caution": "The crystal's structure or ground state is in some doubt; see the notes after the results.", "values": {"mean_charges_e": {"K": 0.87, "Hg": 1.19, "Np": 2.82, "O": -1.09}, "charges_of_unlike_sites_e": {"O1": -1.15, "O2": -1.04}, "mean_basin_volumes_Å3": {"K": 18.4, "Hg": 17.9, "Np": 13.9, "O": 14.9}}, "structure": {"cell": {"a": 8.545}, "sites": [["K", "8c", 0.25, 0.25, 0.25], ["Hg", "2a", 0, 0, 0], ["Np", "6b", 0, 0.5, 0.5], ["O", "12d", 0.25, 0, 0.5], ["O", "12e", 0.2747, 0, 0]], "relaxed_in": "r²SCAN+U (U = 1 eV on Np)", "starting_structure": "a calculated one from the Alexandria database"}, "ground_state": {"method": "r²SCAN+U", "program": "our DFT code", "energy_above_hull_meV_per_atom": 10, "magnetic_order": "antiferromagnetic"}, "notes_on_the_results": {"notes": ["The remaining notes are on the crystal's structure and ground state.", "The ground state's band edges weren't searched for again with spin–orbit coupling, so its gap with that may be too wide."]}, "run_times": {"this_property": ["Our DFT code, r²SCAN+U single point with Bader charges (40 atoms, 54 k-points, spin-polarised): 59 s on 16 vCPUs (Intel Xeon)."]}}